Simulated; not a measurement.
{"formula": "BaMg2Bi2", "space_group": "P-3m1", "property": "electric field gradients and quadrupole couplings", "method": {"name": "r²SCAN+rVV10", "program": "dft", "known_error": "In our tests on 74 crystals, 83 quadrupole couplings of various elements lay typically 10% from the measured ones, and within 25% four times in five, though small ones can be far off."}, "notes": ["The gradients are for atoms at rest. Vzz is the tensor's principal value of largest size. A coupling is the size of eQVzz/h, for the isotope's tabulated quadrupole moment Q (Stone, IAEA, INDC(NDS)-0833, 2021, and for Bi arXiv:2503.19488). The gradients are calculated with harder PAW data than usual, which can change the gradients at elements other than Bi by about a tenth.", "Spin–orbit coupling is left out, which can move the gradients at and beside Bi. In our tests it moved some heavy elements' by next to nothing, and Bi's in Bi₂Se₃ by over half.", "The remaining notes are on the crystal's structure and ground state.", "The ground state's two gaps alone don't show whether spin–orbit coupling has inverted the bands.", "Without spin–orbit coupling, the gap in r²SCAN+rVV10 of a compound of Pb, Bi or Po can be far wider than the real one, as it is in PbTe and Bi₂Te₃.", "With spin–orbit coupling a gap in r²SCAN+rVV10 is usually too narrow, unless the bands are inverted, so it needn't be nearer the real one than the gap without."], "structure": {"cell": {"a": 4.864, "c": 8.247}, "sites": [["Ba", "1a", 0, 0, 0], ["Mg", "2d", "1/3", "2/3", 0.3779], ["Bi", "2d", "1/3", "2/3", 0.7355]], "relaxed_in": "r²SCAN+rVV10", "starting_structure": "a measured one from the Crystallography Open Database"}, "values": {"sites": {"Ba": {"Vzz_1e21_V_per_m2": -1.88, "asymmetry": 0.0, "isotope": "137Ba", "quadrupole_coupling_size_MHz": 10.7, "highest_NQR_line_MHz": 5.37}, "Mg": {"Vzz_1e21_V_per_m2": -0.119, "asymmetry": 0.0, "isotope": "25Mg", "quadrupole_coupling_size_MHz": 0.572, "highest_NQR_line_MHz": 0.172}, "Bi": {"Vzz_1e21_V_per_m2": -0.93, "asymmetry": 0.0, "Vzz_axis": "along c (towards a neighbouring Mg)", "isotope": "209Bi", "quadrupole_coupling_size_MHz": 9.49, "highest_NQR_line_MHz": 1.58}}}, "ground_state": {"method": "r²SCAN+rVV10", "program": "dft", "energy_above_hull_meV_per_atom": 0, "magnetic_order": "none"}, "notes_on_the_results": {"notes": ["By Löwdin's projections, Bi's p orbital along the axis of Vzz holds 1.53 electrons, and the two across it 1.53 each on average. These counts move charge from anions to cations, so they compare only between sites with like neighbours, and to about 0.03 electron. So small an imbalance says little about the gradient."]}, "run_times": {"this_property": ["r²SCAN+rVV10 single point with electric field gradients (5 atoms, 288 k-points, 800 eV cutoff): 55 s on 4 vCPUs (Intel Xeon).", "r²SCAN+rVV10 single point (5 atoms, 288 k-points): 12 s on 4 vCPUs (Intel Xeon).", "Together these used 4.5 vCPU-minutes."]}}